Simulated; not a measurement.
{"formula": "Ba3NiSn2O9", "space_group": "P-3m1", "property": "plasma frequency and Fermi velocity", "method": {"name": "r²SCAN+U (U = 2.4 eV on Ni)", "program": "The DFT code and BoltzTraP2 26.3.1", "known_error": "In our tests on 28 metals, its plasma frequencies missed the measured ones by 13% in the median and were mostly too high, most of all in the magnets Fe and FeSn, at 1.7 and 2.6 times the measured."}, "notes": ["BoltzTraP2 interpolated the bands from 884 irreducible k-points. The sums over the Fermi surface are at 300 K, without spin–orbit coupling. The plasma frequency is Drude's, unscreened. All electrons are taken to have one mean free path λ, which isn't calculated. Correlations that make electrons heavier are left out.", "These figures depend on the U, and this method can leave a real Mott insulator metallic.", "These are the figures of the magnetic order that is given, and can change much with that order.", "The remaining notes are on the crystal's structure and ground state.", "r²SCAN+U can choose the wrong magnetic order, or give one to a crystal that really has none."], "caution": "The crystal's structure or ground state is in some doubt; see the notes after the results.", "values": {"plasma_frequency_eV": 1.5, "rms_fermi_velocity_1e5_m_per_s": 1.82, "resistivity_times_mean_free_path_1e-16_ohm_m2": 45.1, "lowest_plasma_frequency_eV": 1.46, "highest_plasma_frequency_eV": 1.59, "resistivity_times_mean_free_path_along_best_axis_1e-16_ohm_m2": 40.0, "resistivity_times_mean_free_path_along_worst_axis_1e-16_ohm_m2": 48.2, "spin_polarisation_of_current_percent": 100}, "structure": {"cell": {"a": 5.756, "c": 7.06}, "sites": [["Ba", "1a", 0, 0, 0], ["Ba", "2d", "1/3", "2/3", 0.3411], ["Ni", "1b", 0, 0, 0.5], ["Sn", "2d", "1/3", "2/3", 0.8296], ["O", "3e", 0.5, 0, 0], ["O", "6i", 0.1632, 0.8368, 0.6621]], "relaxed_in": "r²SCAN+U (U = 2.4 eV on Ni)", "starting_structure": "a calculated one from the Alexandria database"}, "ground_state": {"method": "r²SCAN+U", "program": "dft", "energy_above_hull_meV_per_atom": 117, "magnetic_order": "ferrimagnetic"}, "notes_on_the_results": {"notes": ["The plasma frequency is 1.46 eV in the ab plane and 1.59 along c, with a root mean square of 1.50.", "The resistivity times λ is 48.2 × 10⁻¹⁶ Ω m² in the ab plane and 40.0 along c, with a harmonic mean of 45.1.", "The mean plasma frequency is 1.50 eV for the spin of the positive moments and 0.02 eV for the spin of the negative moments, which add in squares. In these sums the two spins have 0.35 and 0.00 states per eV and atom. With one relaxation time, the current's spin polarisation is 100%, in favour of the spin of the positive moments.", "The remaining notes are on the crystal's structure and ground state.", "The ground state's Fermi level lies about 0.9 eV below a gap of about 1.1 eV, with 2 holes between them for every 15 atoms.", "The crystal comes out as a metal with its U, which suits insulators: a U favours moments, and an order of charges or orbitals that would open a gap can be missed."]}, "run_times": {"this_property": ["r²SCAN+U single point with band energies, 8 runs (15 atoms, 525 k-points, spin-polarised): from 17 s (bands at 55 k-points) to 60 s (bands at 320 k-points) on 16 vCPUs (AMD EPYC), summing to 5.8 min.", "BoltzTraP2, band interpolation and Boltzmann transport, 4 runs (15 atoms, 14 bands): from 5 s (55 irreducible k-points) to 11 s (884 irreducible k-points) on 4 vCPUs, summing to 27 s.", "Together these used 94 vCPU-minutes."]}}